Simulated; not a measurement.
{"formula": "TlScCl4", "space_group": "P2/c", "property": "electric field gradients and quadrupole couplings", "method": {"name": "r²SCAN+rVV10", "program": "dft", "known_error": "In our tests on 74 crystals, 83 quadrupole couplings of various elements lay typically 10% from the measured ones, and within 25% four times in five, though small ones can be far off."}, "notes": ["The gradients are for atoms at rest. Vzz is the tensor's principal value of largest size. A coupling is the size of eQVzz/h, for the isotope's tabulated quadrupole moment Q (Stone, IAEA, INDC(NDS)-0833, 2021). A site's number counts its element's sites in the structure's order.", "Spin–orbit coupling is left out, which can move the gradients at and beside Tl. In our tests it moved some heavy elements' by next to nothing, and Bi's in Bi₂Se₃ by over half.", "We haven't compared a gradient at Tl with measurement, so the known error doesn't cover it.", "The remaining notes are on the crystal's structure and ground state.", "The gap of a halide in r²SCAN+rVV10 is typically 25 to 35% too narrow, by our tests."], "values": {"sites": {"Tl": {"Vzz_1e21_V_per_m2": 7.27, "asymmetry": 0.19}, "Sc": {"Vzz_1e21_V_per_m2": 0.65, "asymmetry": 0.15, "isotope": "45Sc", "quadrupole_coupling_size_MHz": 3.45, "highest_NQR_line_MHz": 0.738}, "Cl1": {"Vzz_1e21_V_per_m2": 6.01, "asymmetry": 0.61, "Vzz_axis": "towards a neighbouring Sc", "isotope": "35Cl", "quadrupole_coupling_size_MHz": 11.9, "highest_NQR_line_MHz": 6.3}, "Cl2": {"Vzz_1e21_V_per_m2": -6.21, "asymmetry": 0.17, "Vzz_axis": "at 87° to its shortest bond (to Sc)", "isotope": "35Cl", "quadrupole_coupling_size_MHz": 12.3, "highest_NQR_line_MHz": 6.17}}}, "structure": {"cell": {"a": 6.504, "b": 8.602, "c": 6.276, "beta": 83.75}, "sites": [["Tl", "2e", 0, 0.1364, 0.25], ["Sc", "2f", 0.5, 0.633, 0.25], ["Cl", "4g", 0.2724, 0.1735, 0.6332], ["Cl", "4g", 0.2821, 0.4153, 0.0964]], "relaxed_in": "r²SCAN+rVV10", "starting_structure": "a calculated one, made by putting other elements into a structure from the Materials Project or the Crystallography Open Database and relaxing it with the learned potential PET-OMat"}, "ground_state": {"method": "r²SCAN+rVV10", "program": "dft", "energy_above_hull_meV_per_atom": 47, "magnetic_order": "none"}, "notes_on_the_results": {"notes": ["By Löwdin's projections, Cl1's p orbital along the axis of Vzz holds 1.74 electrons, and the two across it 1.86 each on average; Cl2's p orbital along the axis of Vzz holds 1.89 electrons, and the two across it 1.78 each on average. These counts move charge from anions to cations, so they compare only between sites with like neighbours, and to about 0.03 electron. In our tests an imbalance of under 0.2 electron followed the gradient poorly.", "The remaining notes are on the crystal's structure and ground state.", "Another structure of this formula, one built by analogy with a form of NaScCl₄, in space group Pbcn, lies 13 meV per atom below the crystal."]}, "run_times": {"this_property": ["r²SCAN+rVV10 single point with electric field gradients (12 atoms, 108 k-points): 12 s on 16 vCPUs (Intel Xeon).", "r²SCAN+rVV10 single point (12 atoms, 108 k-points): 11 s on 16 vCPUs (Intel Xeon).", "Together these used 6.1 vCPU-minutes."]}}